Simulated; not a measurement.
{"formula": "Ti3RhPd2", "space_group": "Pmmm", "property": "magnetic ground state among collinear orders", "method": {"name": "r²SCAN", "program": "dft", "known_error": "On metals with no moment on V to Ni or in an f shell in our tests, it told rightly whether a magnet has a net moment or is an antiferromagnet in 4 of 7, gave moments to 7 of 18 that have no magnetic order, and made weak magnets' moments several times too large. Its competing phases and elements may have used any of our builds. Put on one zero, their energies agreed within 0.13 meV per atom in nine of ten, but about one magnetic run in fifty ended in another state."}, "notes": ["The moments are spins alone, and a site's is that within a sphere whose radius is about 0.4 of its atom's shortest bond.", "A label such as Ti1 counts that element's sites, in the structure's order.", "The polarisation is averaged over about 0.1 eV.", "r²SCAN can give a metal moments that are too large, or that the real one lacks, and can choose the wrong order."], "caution": "Some of these results are doubtful; see the notes after them.", "values": {"magnetic_order": "ferromagnetic", "kind_of_order_is_decided_in_this_method": false, "net_moment_μB_per_formula_unit": 2.12, "magnetisation_T": 0.27, "site_moments_μB": {"Ti1": 0.6, "Ti2": 0.56, "Rh": -0.05}, "spin_polarisation_at_fermi_level_percent": 14, "list_of_orders_from_another_structure_or_filling": [{"order": "spins opposed in all of the Ti2–Ti2 pairs at 2.71 Å, none of the Ti1–Ti2 pairs at 2.91 Å and all of the Ti1–Ti1 pairs at 3.28 Å (0.4 to 0.6 μB on Ti)", "energy_meV_per_magnetic_atom": -6.6}, {"order": "spins opposed in none of the Ti2–Ti2 pairs at 2.71 Å, none of the Ti1–Ti2 pairs at 2.91 Å and all of the Ti1–Ti1 pairs at 3.28 Å (0.4 μB on Ti)", "energy_meV_per_magnetic_atom": -4.9}, {"order": "spins opposed in all of the Ti2–Ti2 pairs at 2.71 Å, none of the Ti1–Ti2 pairs at 2.91 Å and half of the Ti1–Ti1 pairs at 3.28 Å (0.3 μB on Ti)", "energy_meV_per_magnetic_atom": -3.4}, {"order": "parallel spins (0.1 μB on Ti)", "energy_meV_per_magnetic_atom": 0}]}, "structure": {"cell": {"a": 2.879, "b": 3.699, "c": 8.578}, "sites": [["Ti", "1a", 0, 0, 0], ["Ti", "2q", 0, 0, 0.34], ["Rh", "1h", 0.5, 0.5, 0.5], ["Pd", "2t", 0.5, 0.5, 0.1667]], "relaxed_in": "r²SCAN", "starting_structure": "a calculated one from the Alexandria database"}, "ground_state": {"method": "r²SCAN", "program": "dft", "energy_above_hull_meV_per_atom": 51}, "notes_on_the_results": {"notes": ["By their coarse meshes of k-points, the list's energies can be several meV off.", "The runs in the list of orders may have had another structure, spin state or filling of the orbitals than the ground state, so their energies needn't measure the coupling of its spins.", "The crystal's relaxation began in space group P4/mmm with 6 atoms in the primitive cell, and didn't keep that symmetry.", "The magnetic order is undecided, since an order that lay near or below parallel spins in rougher runs has no final run on this structure. The values are for the lowest that has one.", "This is the lowest state found from 14 collinear starts. The list's distances and energies, per Ti, are from rougher runs with fewer k-points, on the structure to which parallel spins first relaxed. With the two compared states relaxed and with the full k-points, the best other state (spins opposed in none of the Ti2–Ti2 pairs at 2.71 Å, all of Ti1–Ti2 at 2.91 Å and half of Ti1–Ti1 at 3.28 Å) lies 5.3 meV per Ti higher. The two may differ in their structure, moments or orbitals as well as their order, so that needn't be a coupling of the spins, and the lead may be smaller. The list leaves out further states.", "Parallel spins end 67 meV per Ti lower from a later start than from an earlier one, which may come from another structure, other moments or another filling of the orbitals.", "Another order, which lay 4.9 meV per Ti below parallel spins in the rougher runs, has no final run on this state's structure. So their lead may be smaller."]}}